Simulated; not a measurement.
{"formula": "K3Sc3NpTe8", "space_group": "R-3m", "property": "refractive index and optical absorption", "method": {"name": "r²SCAN+rVV10 by independent particles, moved to HSE06's gap, without excitons, local fields, phonons or spin–orbit coupling", "program": "dft", "known_error": "In our test on PbTe, whose gap spin–orbit coupling nearly closes, this method falsely made it a solar cell of 28% efficiency."}, "notes": ["In a magnet one shift for all transitions is crude, and those within an ion's own shell, which colour many such crystals, are missing. With Np, spin–orbit coupling could lower the edge by anything from almost nothing to about 1.2 eV, and no value from this spectrum is corrected for that. If p, d or f levels of Np and Te form a band edge, spin–orbit coupling mixes them, which can brighten a weak or forbidden transition, though not one that parity forbids, and can shrink the spread between polarisations. r²SCAN+rVV10 misplaces the f levels of Np, so the transitions from or to them are unreliable.", "Spin–orbit coupling, which is left out, splits a partly filled f shell, and may change the gap and this spectrum markedly.", "The onsets share the error of HSE06's gap. We have no test on such magnets, and in our tests on four magnetic dioxides of actinides HSE06 missed the measured gap by 0.3 eV on average.", "Coordinates of k are in the reciprocal axes of the conventional cell.", "The remaining notes are on the crystal's structure and ground state.", "A partly filled 5f shell has several states in r²SCAN, and a calculation can end in one that is up to 0.1 eV per atom above the lowest, with another gap and another ranking of the magnetic orders.", "The ground state's moments on neptunium are the spins alone, without the orbital moments that spin–orbit coupling brings. The real moments on neptunium, and their order, may be quite different, or they may vanish.", "With moments on an open 5f shell, the gap in r²SCAN+rVV10 was typically one to two thirds of HSE06's in our tests, both without spin–orbit coupling, which may narrow them.", "With spin–orbit coupling a gap in r²SCAN+rVV10 is usually too narrow, so it needn't be nearer the real one than the gap without.", "r²SCAN+rVV10 can choose the wrong magnetic order, or give one to a crystal that really has none."], "caution": "Some of these results are doubtful; see the notes after them.", "values": {"refractive_index_at_long_wavelengths": 2.72, "electronic_permittivity": 7.41, "refractive_index_at_589_nm": 3.12, "refractive_index_at_589_nm_by_polarisation": {"across c": 3.31, "along c": 2.76}, "birefringence_at_long_wavelengths": 0.379, "birefringence_at_589_nm": 0.546, "abbe_number": null, "onset_of_direct_absorption_at_1_per_μm_eV": 1.74, "onset_above_band_gap_eV": 0.59, "onset_of_direct_absorption_at_10_per_μm_eV": 1.86, "direct_absorption_at_589_nm_per_μm": 12, "efficiency_of_an_ideal_solar_cell_0.5_μm_thick_by_direct_absorption_percent": 17.7}, "structure": {"cell": {"a": 8.536, "c": 24.437}, "sites": [["K", "9d", 0.5, 0, 0.5], ["Sc", "9e", 0.5, 0, 0], ["Np", "3a", 0, 0, 0], ["Te", "6c", 0, 0, 0.2667], ["Te", "18h", 0.1603, 0.8397, 0.5981]], "relaxed_in": "r²SCAN+rVV10", "starting_structure": "a calculated one from the Alexandria database"}, "ground_state": {"method": "r²SCAN+rVV10", "program": "dft", "energy_above_hull_meV_per_atom": 29, "magnetic_order": "ferromagnetic", "kind_of_order_is_decided_in_this_method": false}, "notes_on_the_results": {"notes": ["Spin–orbit coupling takes much of r²SCAN+rVV10's gap, so this spectrum, which lacks it, may be far from the real one.", "Every transition is moved up by 0.44 eV, which makes the least direct gap 1.47 eV, as in HSE06. The band gap in HSE06 is 1.15 eV, and without a phonon or the flip of a spin nothing is absorbed between the two.", "The transition across r²SCAN+rVV10's least direct gap, at the zone-boundary point k = (0, 0, 1.5), is forbidden or nearly so: its Kane energy 2|p|²/m is under 0.01 eV. The first transition at that point whose mean Kane energy is 1 eV or more lies 0.99 eV higher.", "Some polarisation reaches 1 per μm at 1.68 eV, and at 1.94 eV all of them do, a spread of 0.26 eV. By axis, it is first reached at 1.68 eV across c and 1.94 eV along c.", "Up to 8 eV, the mean ε₂, smoothed by 0.1 eV, has peaks of 11 at 2.8 eV, 8.8 at 4.6 eV, 5.7 at 5.4 eV and 7.1 at 7.0 eV.", "Light of 589 nm lies above the direct gap, so the index there is the real part of a complex one, which we haven't tested and which can change fast with the wavelength. The mean index rises by 0.1809 from 656 to 486 nm, for an Abbe number of 11.7, which doesn't count, since the crystal absorbs at or near those wavelengths.", "Sunlight (AM1.5G) offers 42.4 mA/cm² above the band gap of 1.15 eV, of which a film 500 nm thick on a mirror, with no reflection at its front, absorbs 22.9 by direct transitions. With only the radiative loss of a perfect absorber with that gap, a film's efficiency would be 17.7%.", "The remaining notes are on the crystal's structure and ground state.", "The magnetic order is undecided, since the states that were compared may fill their orbitals differently."]}, "run_times": {"this_property": ["HSE06 single point with band energies (15 atoms, 16 k-points, bands at 2 k-points, spin-polarised): 5.2 min on 16 vCPUs (Intel Xeon).", "HSE06 single point with band energies (15 atoms, 16 k-points, bands at 2 k-points, spin-polarised): 3.0 min on 32 vCPUs (Intel Xeon).", "PBEsol+U single point, 2 runs (15 atoms, 9 k-points, spin-polarised): 22 s to 3.6 min each on 4 vCPUs (Intel Xeon).", "PBEsol+U search for the lowest filling of the orbitals (15 atoms, 9 k-points, spin-polarised, light settings): 49 s on 4 vCPUs (Intel Xeon).", "r²SCAN+rVV10 single point with independent-particle optics, 2 runs (15 atoms, 108 k-points, spin-polarised): 1.8 min (1 k-point for the optics, 53 empty bands) and 9.9 min (115 empty bands, k·p interpolation between the k-points) on 16 vCPUs.", "Together these used 6.4 vCPU-hours."]}}